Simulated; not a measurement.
{"formula": "IrSbSe", "space_group": "P2_13", "property": "Mössbauer parameters", "of": {"nucleus": "121Sb"}, "method": {"name": "r²SCAN", "program": "dft", "known_error": "In our tests its isomer shifts missed 16 measured ones by 0.5 mm/s on average, and its quadrupole couplings missed 83 measured ones of various elements, three of them Sb's, by 10% in the median."}, "notes": ["The parameters are for atoms at rest. Velocities are for the γ ray of 37.13 keV. The coupling is eQVzz, for the ground level's tabulated quadrupole moment Q of −543 mb (Stone, IAEA, INDC(NDS)-0833, 2021).", "The isomer shift is against InSb, from the density at the nucleus by a straight line that is fitted to the measured shifts of 16 sites. In our tests that line put InSb itself at +0.47 mm/s, and not at zero. How well it ranks similar crystals hasn't been tested.", "Spin–orbit coupling is left out, which can move the gradients at and beside Ir and Sb. In our tests it moved some heavy elements' by next to nothing, and Bi's in Bi₂Se₃ by over half.", "The remaining notes are on the crystal's structure and ground state.", "The gap in r²SCAN is typically 20 to 30% too narrow, by our tests."], "structure": {"cell": {"a": 6.229}, "sites": [["Ir", "4a", 0.254, 0.254, 0.254], ["Sb", "4a", 0.626, 0.626, 0.626], ["Se", "4a", 0.8703, 0.8703, 0.8703]], "relaxed_in": "r²SCAN", "starting_structure": "a calculated one from the Materials Project"}, "values": {"sites": {"Sb": {"isomer_shift_mm_per_s": 0.33, "quadrupole_coupling_mm_per_s": -17.42, "Vzz_1e21_V_per_m2": 39.7, "asymmetry": 0, "Vzz_axis": "along ⟨111⟩ (towards a neighbouring Se)"}}}, "ground_state": {"method": "r²SCAN", "program": "dft", "energy_above_hull_meV_per_atom": 0, "magnetic_order": "none"}, "notes_on_the_results": {"notes": ["By Löwdin's projections, Sb's valence shell holds 1.65 s and 3.09 p electrons, of which the p orbital along the axis of Vzz holds 0.79 electrons, and the two across it 1.15 each on average. These counts move charge from anions to cations, so they compare only between sites with like neighbours, and to about 0.03 electron. In our tests such counts followed large changes of a gradient, but not always those of about 10%. In a few test crystals an s electron was worth about −19 mm/s of shift, and a p electron +1."]}, "run_times": {"this_property": ["r²SCAN single point with electric field gradients (12 atoms, 250 k-points): 14 s on 4 vCPUs (AMD EPYC).", "r²SCAN single point (12 atoms, 250 k-points): 17 s on 4 vCPUs (AMD EPYC).", "Together these used 2.1 vCPU-minutes."]}}